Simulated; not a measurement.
{"formula": "Cs2TlAcCl6", "space_group": "P2_1/c", "property": "electric field gradients and quadrupole couplings", "method": {"name": "r²SCAN+rVV10", "program": "dft", "known_error": "In our tests on 74 crystals, 83 quadrupole couplings of various elements lay typically 10% from the measured ones, and within 25% four times in five, though small ones can be far off."}, "notes": ["The gradients are for atoms at rest. Vzz is the tensor's principal value of largest size. A coupling is the size of eQVzz/h, for the isotope's tabulated quadrupole moment Q (Stone, IAEA, INDC(NDS)-0833, 2021). A site's number counts its element's sites in the structure's order.", "Spin–orbit coupling is left out, which can move the gradients at and beside Tl. In our tests it moved some heavy elements' by next to nothing, and Bi's in Bi₂Se₃ by over half.", "We haven't compared a gradient at Tl and Ac with measurement, so the known error doesn't cover it.", "The remaining notes are on the crystal's structure and ground state.", "Without spin–orbit coupling, the gap in r²SCAN+rVV10 of a halide of Tl or Pb is typically about 10% too narrow.", "With spin–orbit coupling a gap in r²SCAN+rVV10 is usually too narrow, so it needn't be nearer the real one than the gap without."], "values": {"sites": {"Cs": {"Vzz_1e21_V_per_m2": -2.78, "asymmetry": 0.33, "isotope": "133Cs", "quadrupole_coupling_size_MHz": 0.23, "highest_NQR_line_MHz": 0.049}, "Tl": {"Vzz_1e21_V_per_m2": 3.49, "asymmetry": 0.39}, "Ac": {"Vzz_1e21_V_per_m2": 3.06, "asymmetry": 0.47}, "Cl1": {"Vzz_1e21_V_per_m2": 2.21, "asymmetry": 0.36, "Vzz_axis": "at 21° to its shortest bond (to Ac)", "isotope": "35Cl", "quadrupole_coupling_size_MHz": 4.37, "highest_NQR_line_MHz": 2.23}, "Cl2": {"Vzz_1e21_V_per_m2": 2.43, "asymmetry": 0.41, "Vzz_axis": "towards a neighbouring Ac", "isotope": "35Cl", "quadrupole_coupling_size_MHz": 4.81, "highest_NQR_line_MHz": 2.47}, "Cl3": {"Vzz_1e21_V_per_m2": 2.23, "asymmetry": 0.56, "Vzz_axis": "at 20° to its shortest bond (to Ac)", "isotope": "35Cl", "quadrupole_coupling_size_MHz": 4.41, "highest_NQR_line_MHz": 2.32}}}, "structure": {"cell": {"a": 7.718, "b": 8.535, "c": 13.511, "beta": 122.45}, "sites": [["Cs", "4e", 0.2159, 0.0794, 0.7505], ["Tl", "2a", 0, 0, 0], ["Ac", "2d", 0.5, 0, 0.5], ["Cl", "4e", 0.147, 0.1772, 0.4543], ["Cl", "4e", 0.2726, 0.712, 0.4455], ["Cl", "4e", 0.3647, 0.0357, 0.2581]], "relaxed_in": "r²SCAN+rVV10", "starting_structure": "a calculated one from the Alexandria database"}, "ground_state": {"method": "r²SCAN+rVV10", "program": "dft", "energy_above_hull_meV_per_atom": 64, "magnetic_order": "none"}, "notes_on_the_results": {"notes": ["By Löwdin's projections, Cl1's p orbital along the axis of Vzz holds 1.77 electrons, and the two across it 1.83 each on average; Cl2's p orbital along the axis of Vzz holds 1.77 electrons, and the two across it 1.84 each on average; Cl3's p orbital along the axis of Vzz holds 1.77 electrons, and the two across it 1.83 each on average. These counts move charge from anions to cations, so they compare only between sites with like neighbours, and to about 0.03 electron. In our tests an imbalance of under 0.2 electron followed the gradient poorly."]}, "run_times": {"this_property": ["r²SCAN+rVV10 single point with electric field gradients (20 atoms, 60 k-points): 34 s on 16 vCPUs (Intel Xeon).", "r²SCAN+rVV10 single point (20 atoms, 60 k-points): 42 s on 16 vCPUs (Intel Xeon).", "Together these used 20 vCPU-minutes."]}}